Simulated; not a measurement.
{"formula": "Ba3FeSn2O9", "space_group": "P-3m1", "property": "magnetic moments under pressure", "method": {"name": "r²SCAN+U (U = 2.5 eV on Fe), from cells of slightly less and more volume with the shape and atoms relaxed, at 0 K", "program": "dft", "known_error": "In our tests of r²SCAN on three strongly magnetic metals, the net moment's fall with pressure was within 12% of the measured one in two of them, but three times too small in YFe₂, and in 29 crystals whose d ln m/d ln V was 1 or more, another meta-GGA found no magnetic order in half, and typically differed by a factor of two in the rest."}, "notes": ["The values leave out spin–orbit coupling.", "The remaining notes are on the crystal's structure and ground state.", "r²SCAN+U can choose the wrong magnetic order, or give one to a crystal that really has none."], "caution": "The crystal's structure or ground state is in some doubt; see the notes after the results.", "values": {"log_moment_slope_with_log_volume": 0.37, "hydrostatic_bulk_modulus_GPa": 149}, "structure": {"cell": {"a": 5.766, "c": 7.081}, "sites": [["Ba", "1a", 0, 0, 0], ["Ba", "2d", "1/3", "2/3", 0.3383], ["Fe", "1b", 0, 0, 0.5], ["Sn", "2d", "1/3", "2/3", 0.8301], ["O", "3e", 0.5, 0, 0], ["O", "6i", 0.1632, 0.8368, 0.6615]], "relaxed_in": "r²SCAN+U (U = 2.5 eV on Fe)", "starting_structure": "a calculated one from the Alexandria database"}, "ground_state": {"method": "r²SCAN+U", "program": "dft", "energy_above_hull_meV_per_atom": 43, "magnetic_order": "ferromagnetic"}, "notes_on_the_results": {"notes": ["With 2% less and more volume (steps of 0.02 in ln V), and the shape and atoms relaxed, in the same magnetic order, the pressure changes by +3.12 and −2.83 GPa, which is a bulk modulus of 149 GPa. Each 1% of volume changes a by 0.33% and c by 0.34%.", "The integral of the spin density's size, which is 0.31 μB per atom, changes by −0.75% when squeezed and by +0.72% when stretched, so d ln m/d ln V is 0.37. The net moment doesn't change.", "The remaining notes are on the crystal's structure and ground state.", "The Fe ions lie on a symmetry axis and, by a rough count from the net moment, may have their d level partly filled, and no run started from a Jahn–Teller distortion that alternates from ion to ion. So r²SCAN+U could have missed a gap that needs such a distortion, or an order of the orbitals or charges.", "The ground state's Fermi level lies about 0.5 eV below a gap of about 1.7 eV, with 1 hole between them for every 15 atoms.", "The crystal comes out as a metal with its U, which suits insulators: a U favours moments, and an order of charges or orbitals that would open a gap can be missed."]}, "run_times": {"this_property": ["r²SCAN+U relaxation in a fixed cell, 5 runs (15 atoms, 525 k-points, spin-polarised): from 20 s (1 step) to 34 s (5 steps) on 16 vCPUs (AMD EPYC), summing to 2.3 min."]}}